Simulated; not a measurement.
{"property": "adsorption energy", "adsorbate": "Sn(NMe2)4", "adsorbate_name": "tetrakis(dimethylamido)tin", "adsorbate_formula": "C8H24N4Sn", "surface": "bare NiAl(110)", "series": ["Adsorption of the compounds M(NMe2)4 on bare NiAl(110), changing the central atom M", "Adsorption of Sn(NMe2)4 on bare silicides and aluminides, changing the compound"], "definition": "The energy of the slab with one adsorbate, less those of the relaxed clean slab and the free adsorbate, so that a negative one means binding. It has no zero-point, thermal or spin–orbit term.", "method": "Plane-wave PAW DFT, with a dipole correction and Gaussian smearing of 0.2 eV, extrapolated to none. r²SCAN+rVV10 relaxed the slabs at a cutoff of 570 eV with a shifted 2×2 mesh, and their energies are single points with a Γ-centred 3×3 mesh. rev-vdW-DF2 and vdW-DF2 each relaxed the lowest structure and its references again, with no search of its own (so a looser form may be lower in it) and with the slab scaled to its own lattice, at 510 eV (570 for vdW-DF2). The free adsorbate is in a box, at Γ with 0.01 eV of smearing, relaxed from a conformer that the learned potential OrbMol chose. The DFT code's cutoffs are the middle of a smooth edge, and its single points have its search for lower electronic states. The slab's runs have no spin.", "slab": "The slab was cut from the bulk crystal, with 4 atomic layers. The lowest 2 are held at the bulk's places. Its cell has 32 Ni and 32 Al, and one adsorbate on one side, which is 1.08 per nm².", "search": "The learned potential PET-MAD with D3 and another learned potential proposed poses from 240 starts and 48 further moves. DFT took a few steps in 10 trials, and went on to relax 4. The search was for the whole molecule, and didn't look for its reactions, whose products may lie much lower. Starts were put in contact, so a barrier may lie between the gas and a structure here.", "known_errors": "Against 16 measured energies of NH₃ and small organic molecules on Cu, Ag, Au and Pt, r²SCAN+rVV10 failed our check. It missed them by 0.22 eV on average (31% of their mean), always binding too strongly, and changes between like cases by 0.22 eV (42%). The other methods' errors in the energies were 11% in rev-vdW-DF2, 34% in vdW-DF2 and 55% in RPBE (4 cases). None of those adsorbates had Sn. Against the RPA on its own structures, on Cu, Ru, Mo and TiN, r²SCAN+rVV10 bound molecules more strongly by 0.42 eV on average (44%, in 38 cases), and atoms and radicals by 0.45 eV (12%, in 17). rev-vdW-DF2 did so by 21% and 13%. In 70 random cases, two searches that were at least as thorough as this one differed by over 0.05 eV in five (by up to 1.2 eV, or about 50%), and in a sixth only one of them found a minimum with the molecule whole. So a lower structure is missed in a few per cent or more. In 25 cases, 1.3 to 2 times the area moved the energy by 0.02 eV on average (1%), and 0.19 at most. On ten metallic faces two more held layers moved CO's and O's energies by 0.06 eV on average (2%), and by 0.13 at most.", "doubts": ["Some of these results are doubtful; see the notes after them."], "adsorption_energy_eV": {"r²SCAN+rVV10": -3.33, "rev-vdW-DF2": -3.22, "vdW-DF2": null}, "why_null": {"vdW-DF2": "It didn't keep this form in that functional. It is split into C6H18N3Sn (bonded to the surface's Al and Ni) and C2H6N (bonded to the surface's Al). Within the adsorbate 1 Sn–N bond opened."}, "agreement": "The 2 functionals agree on the sign. They span 0.11 eV, or 3% of r²SCAN+rVV10's value.", "in_r²SCAN+rVV10": {"geometry": {"about": "A bond here is a distance within 0.4 Å of the sum of two covalent radii, or 0.3 Å with H.", "binding": "Its Sn is bonded to 1 Ni of the surface; 3 of its N are each bonded to 1 Al of the surface.", "bonds_to_the_surface": {"adsorbate Sn (which had bonds to 4 N) to surface Ni": {"ang": [2.48], "bond_index_ICOBI": [0.33]}, "adsorbate N (which had bonds to 2 C and 1 Sn) to surface Al": {"ang": [1.98, 1.98, 2.08], "bond_index_ICOBI": [0.53, 0.53, 0.44]}}, "height_of_its_lowest_N_over_the_outermost_Al_and_Ni_ang": 2.3, "its_most_changed_bonds_free_and_adsorbed_ang": {"Sn–N": [[2.033, 2.453], [2.033, 2.411], [2.033, 2.24], [2.033, 2.06]], "C–N": [[1.451, 1.474], [1.451, 1.471], [1.451, 1.467], [1.451, 1.466]], "C–H": [[1.102, 1.087], [1.091, 1.104], [1.102, 1.09], [1.091, 1.099]]}, "largest_move_in_the_slab_but_for_H_ang": {"Al": 0.36}, "shortest_distance_to_its_periodic_images_ang": 2.04}, "parts_of_the_energy_eV": {"straining_the_slab": 0.69, "straining_the_adsorbate": 3.34, "between_its_periodic_images_without_the_slab": -0.04, "joining_the_two_in_those_shapes": -7.32}, "rVV10's_term_within_the_whole_eV": -1.12, "bader_charges_e": {"net_on_the_adsorbate's_atoms": -1.26, "at_its_closest_bonds_before_and_after": {"adsorbate Sn (which had bonds to 4 N)": [2.14, 1.53], "surface Ni": [-1.8, -1.81], "adsorbate N (which had bonds to 2 C and 1 Sn)": [-1.23, -1.36], "surface Al": [1.51, 1.9]}}, "dipole_of_the_free_adsorbate_debye": 0.0, "work_function_clean_and_covered_eV": [4.87, 3.45], "d_band_centre_of_the_clean_site_from_the_fermi_level_eV": {"Ni": -1.65}, "other_relaxed_structures": [{"binding": "Its Sn is bonded to 1 Ni of the surface; 2 of its N are each bonded to 1 Al of the surface.", "closest_bonds": ["adsorbate Sn (which had bonds to 4 N) to surface Ni, 2.53 Å", "adsorbate N (which had bonds to 2 C and 1 Sn) to surface Al, 1.96 Å"], "energy_from_the_same_zero_eV": -3.3}, {"binding": "Its Sn is bonded to 1 Ni of the surface; 2 of its N are each bonded to 1 Al of the surface.", "closest_bonds": ["adsorbate Sn (which had bonds to 4 N) to surface Ni, 2.53 Å", "adsorbate N (which had bonds to 2 C and 1 Sn) to surface Al, 1.96 Å"], "energy_from_the_same_zero_eV": -3.26}, {"binding": "Its Sn is bonded to 1 Ni of the surface; 2 of its N are each bonded to 1 Al of the surface; 1 of its N is bonded to 1 Ni of the surface.", "closest_bonds": ["adsorbate Sn (which had bonds to 4 N) to surface Ni, 2.49 Å", "adsorbate N (which had bonds to 2 C and 1 Sn) to surface Al, 2.00 Å"], "energy_from_the_same_zero_eV": -2.85}], "structure": {"about": "In Å, from the slab's nearest atom, with z along the outward normal.", "cell_ang": [[11.43, 0.0, 0.0], [-5.715, 8.082, 0.0], [0.0, 0.0, 30.0]], "adsorbate": ["Sn -1.34 -2.27 1.97", "C -0.96 -2.67 5.03", "N -1.69 -2.00 3.98", "C -2.69 -1.11 4.53", "H -1.63 -3.29 5.66", "H -0.46 -1.96 5.70", "H -0.20 -3.33 4.63", "H -3.43 -1.66 5.14", "H -3.24 -0.59 3.74", "H -2.24 -0.35 5.19", "C -3.31 -4.96 2.71", "N -3.22 -3.77 1.86", "C -4.29 -2.89 2.33", "H -2.91 -4.75 3.71", "H -2.79 -5.80 2.27", "H -4.36 -5.25 2.83", "H -5.29 -3.31 2.12", "H -4.22 -2.74 3.41", "H -4.26 -1.91 1.83", "C 1.49 -3.47 2.45", "N 0.17 -3.92 1.96", "C -0.11 -5.22 2.60", "H 2.24 -4.25 2.25", "H 1.81 -2.58 1.92", "H 1.48 -3.29 3.53", "H 0.76 -5.87 2.45", "H -0.95 -5.70 2.12", "H -0.29 -5.12 3.67", "C -0.99 0.82 2.61", "N -0.09 -0.16 1.97", "C 1.13 -0.20 2.77", "H -1.02 0.66 3.69", "H -2.00 0.75 2.20", "H -0.65 1.85 2.41", "H 0.95 -0.72 3.72", "H 1.48 0.81 3.02", "H 1.94 -0.70 2.24"], "nearest_atoms_of_the_slab": ["Al 0.00 0.00 0.00", "Al -3.00 -4.05 -0.09", "Al 0.02 -4.06 -0.12", "Ni -4.41 -2.00 -0.62", "Ni -1.50 -2.00 -0.49", "Ni 1.43 -2.00 -0.62", "Al -5.82 -4.06 -0.44", "Ni -1.50 -6.02 -0.58", "Al 2.85 -4.06 -0.45", "Al 2.83 0.02 -0.40", "Al -2.95 0.00 -0.43", "Ni -1.47 1.99 -0.59", "Ni 1.40 -6.07 -0.60", "Ni -4.37 -6.08 -0.60", "Al -5.79 0.04 -0.39", "Ni 4.23 -2.01 -0.59"]}}, "as_the_other_functionals_relaxed_it": {"rev-vdW-DF2": {"lattice_longer_by_percent": 0.8, "bond_from_its_Sn_to_Ni_ang": 2.51}}, "orbital_levels_from_the_vacuum_eV": {"about": "An empty level within 1.2 eV of the vacuum is left out.", "r²SCAN+rVV10": {"free_adsorbate": {"highest_filled": -4.72}}}, "notes_on_the_results": {"doubts": ["It counts as whole, but has 2 Sn–N bonds stretched by over 18%, and so has gone part of the way to a reaction."]}, "runs_below": "They are those on the slab with its adsorbate, and any that ran out of memory. The references' had like inputs, and are left out with their warnings. The first steps were stopped after six on purpose, which the DFT code can call a failure.", "run_times": ["run in the DFT code that needed more memory: 44 s on 8 vCPUs (AMD EPYC).", "relaxations with a learned potential, and not DFT (101 atoms): 58 s on one shared H100.", "search for poses with the learned potential PET-MAD-S 1.6.0 and D3 (101 atoms): 1,434 s on 16 vCPUs (AMD EPYC).", "r²SCAN+rVV10 first steps from several poses in the DFT code, 3 runs (101 atoms): 320 to 512 s each on 8 vCPUs (AMD EPYC).", "r²SCAN+rVV10 relaxation, 4 runs (101 atoms): 173 to 437 s each on 8 vCPUs (AMD EPYC, Intel Xeon).", "r²SCAN+rVV10 single point, 4 runs (101 atoms): 257 to 505 s each on 8 vCPUs (AMD EPYC).", "rev-vdW-DF2 relaxation (101 atoms): 353 s on 8 vCPUs (AMD EPYC).", "rev-vdW-DF2 single point (101 atoms): 90 s on 8 vCPUs (AMD EPYC).", "vdW-DF2 relaxation (101 atoms): 940 s on 8 vCPUs (Intel Xeon).", "vdW-DF2 single point (101 atoms): 124 s on 8 vCPUs (AMD EPYC)."]}